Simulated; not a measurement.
{"formula": "Sc2FeSi2", "space_group": "Immm", "property": "magnetic ground state among collinear orders", "method": {"name": "r²SCAN", "program": "dft", "known_error": "On metals of V to Ni other than oxides and halides in our tests, it told rightly whether a magnet has a net moment or is an antiferromagnet in 82 of 96, made strong magnets' net moments 14% too large on average, and gave moments to 13 of 22 that have no magnetic order. Its competing phases and elements may have used any of our builds. Put on one zero, their energies agreed within 0.13 meV per atom in nine of ten, but about one magnetic run in fifty ended in another state."}, "notes": ["The moments are spins alone, and a site's is that within a sphere whose radius is about 0.4 of its atom's shortest bond.", "r²SCAN puts the magnetic metals Cr, Fe and Co too low in energy beside many of their compounds, so one that has been made can seem unstable, most of all where that element is among its competing phases.", "Plain r²SCAN's moments in the antiferromagnetic metals that we tested were about right where the measured ones are large, but 1 to 2 μB too high where those are about 2 μB or less. Plain r²SCAN also gives moments, small or large, to many metals that have no magnetic order."], "caution": "Some of these results are doubtful; see the notes after them.", "structure": {"cell": {"a": 3.896, "b": 5.055, "c": 8.283}, "sites": [["Sc", "4i", 0, 0, 0.3], ["Fe", "2b", 0, 0.5, 0.5], ["Si", "4g", 0, 0.2546, 0]], "relaxed_in": "r²SCAN", "starting_structure": "a calculated one from the Alexandria database"}, "values": {"magnetic_order": "antiferromagnetic", "kind_of_order_is_decided_in_this_method": true, "net_moment_μB_per_formula_unit": 0.0, "site_moments_μB": {"Sc": [0.1, -0.1], "Fe": [1.94, -1.94]}, "list_of_orders": [{"order": "the ground state's order (spins opposed in none of the Fe–Fe pairs at 3.90 Å, all at 5.05 Å and half at 5.22 Å)", "energy_meV_per_magnetic_atom": -71}, {"order": "spins opposed in all of the Fe–Fe pairs at 3.90 Å, none at 5.05 Å and half at 5.22 Å", "energy_meV_per_magnetic_atom": -52}, {"order": "parallel spins", "energy_meV_per_magnetic_atom": 0}, {"order": "spins opposed in all of the Fe–Fe pairs at 3.90 Å, all at 5.05 Å and half at 5.22 Å", "energy_meV_per_magnetic_atom": 4.5}]}, "ground_state": {"method": "r²SCAN", "program": "dft", "energy_above_hull_meV_per_atom": 50}, "notes_on_the_results": {"notes": ["By their coarse meshes of k-points, the list's energies can be several meV off.", "The crystal lies 50 meV per atom above another structure of this formula, one from the Materials Project in space group C2/m.", "Spins are parallel out to 3.90 Å, and opposed in all of the Fe–Fe pairs at 5.06 Å and in half at 5.23 Å. The spins form alternating (011) layers, 4.3 Å apart.", "This is the lowest state found from ten collinear starts. The list's distances and energies, per Fe, are from rougher runs with fewer k-points, on the structure relaxed from parallel spins. With the two compared states relaxed and with the full k-points, this state lies 73 meV per Fe below parallel spins. The list leaves out further states, from +19.6 up."]}}